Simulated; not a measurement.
{"material": "Pm-3m ScAl₃(111) on P6₃/mcm Ti₅Si₃(10-10)", "family": "joints between two conductors", "design": {"substrate": "Ti5Si3", "film": "ScAl3", "fit": 1}, "method": "One abrupt interface between two stoichiometric slabs in vacuum, at 0 K, with the film strained to the substrate. Indices are on the axes of each space group's standard setting. Each crystal was relaxed beforehand in r²SCAN+rVV10 in VASP. The learned potential PET-MAD ranked its faces and endings, and with D3 chose the arrangement, and but for magnetic metals and some other magnets set the film's thinning and inner displacements and each slab's far face, which DFT holds as they are. r²SCAN+rVV10 in our DFT code (PAW, 480 eV, dipole correction) relaxed up to 6 Å on each side of the interface, and the same atoms of each slab alone, for up to three pairs of endings. The values are those of the pair with the highest work of separation less the cost of its two cuts, which is the potential's less what the bare slabs gain in DFT.", "check_against_measurements": {"summary": "The works were compared with published values for 30 pairs. The 6 pairs of solid elements, whose values rest on estimated surface energies, were 0.27 J/m² off (root mean square), but the 24 of a metal on a carbide, nitride or boride, mostly measured as liquid drops and then raised by 28% (the median by which the solid metals' calculated surface energies exceed their liquids' measured surface tensions), were 1.3 J/m² too high on average, and their differences hardly beat predicting none (1.15 against 1.26 J/m²). The work functions of 41 faces, nearly all of elements, were 0.31 eV off, and 0.11 eV too low on average. Works between other compounds, and the distance, are unchecked. About a fifth of the library was added after this comparison: most of its magnets, ordered alloys and semimetals, every crystal of over 24 atoms, and those with Pr, Nd or a noble gas.", "properties": {"work of separation": {"bar": "missed, with an error in a change of 1.18 J/m², against a bar of 0.45 and 1.44 for predicting no change", "least_change_taken_as_resolved": "1.45 J/m²"}, "contact potential": {"bar": "missed, with an error in a change of 0.41 eV, against a bar of 0.30 and 0.82 for predicting no change", "least_change_taken_as_resolved": "0.45 eV"}}}, "warnings": ["Nothing tests how far the two crystals would react in time, or whether this interface could be grown. Other faces, endings or oxygen contents can give very different values."], "substrate": {"formula": "Ti5Si3", "space_group": "P6_3/mcm", "lattice_lengths_A": [7.44, 7.44, 5.104], "face": "(10-10)", "cells_in_the_ending": 1, "outer_planes_before_relaxing": "Ti₂, Ti₂ at 0.5 Å, Si₂ at 0.9 Å, Si₂ at 2.3 Å", "on_the_relaxed_bare_face": "each element's outermost atom lies at a depth of 0.0 Å for Ti and 0.6 Å for Si", "bare_work_function_eV": 3.65}, "film": {"formula": "ScAl3", "space_group": "Pm-3m", "lattice_lengths_A": [4.079, 4.079, 4.079], "face": "(111)", "cells_in_the_ending": 1, "outer_planes_before_relaxing": "ScAl₃, ScAl₃ at 2.4 Å", "on_the_relaxed_bare_face": "each element's outermost atom lies at a depth of 0.0 Å for Al and 0.1 Å for Sc", "note": "The lattice lengths are the unstrained crystal's, and the bare levels the strained film's.", "bare_work_function_eV": 4.34}, "fit": "5 cells of ScAl₃(111) on 4 of Ti₅Si₃(10-10), with [1-21] along [0001], in 151.9 Å² and 228 atoms; the film is strained by +3.2% and +2.1% in the plane and −1.1% along its normal", "values": {"work_of_separation_J_per_m2": 3.22, "shortest_distance_across_A": 2.54, "contact_potential_eV": 0.69}, "standard_errors": {}, "definitions": {"work_of_separation_J_per_m2": "The energy to part the interface into two relaxed slabs, with the film still strained.", "shortest_distance_across_A": "The shortest distance between an atom of the substrate and one of the film.", "contact_potential_eV": "The film's work function less the substrate's, on the bare faces that join."}, "search": ["the learned potential PET-MAD, with D3's dispersion, relaxed 30 placings of 3 pairs of endings, and has a work of separation of 3.31 J/m² for this one", "Ti₅Si₃ ends, before relaxing and in one cell of its face, in Ti₂, Ti₂ at 0.5 Å, Si₂ at 0.9 Å, Si₂ at 2.3 Å", "ScAl₃ ends, before relaxing and in one cell of its face, in ScAl₃, ScAl₃ at 2.4 Å"], "other_endings": ["in the same DFT with Ti₅Si₃ ending in Si₂, Ti₂ at 0.4 Å, Ti₂ at 0.9 Å, Ti₂Si₂ at 2.5 Å, which ranks 0.54 J/m² behind: contact potential −0.33 eV and work of separation 2.65 J/m², with a bare work function of 4.67 eV for Ti₅Si₃ and Al–Si nearest across (its joined cell's furthest atom, of Al, moved 0.92 Å)", "in the same DFT with Ti₅Si₃ ending in Ti₂Si₂, Ti₂ at 1.6 Å, Ti₂ at 2.1 Å, Si₂ at 2.5 Å, which ranks 0.59 J/m² behind: contact potential +0.37 eV and work of separation 2.63 J/m², with a bare work function of 3.97 eV for Ti₅Si₃ and Al–Si nearest across (its joined cell's furthest atom, of Al, moved 0.61 Å)"], "bonding": "shortest distance across 2.54 Å (Al–Si, the film's atom first); contacts within 1.17 times their covalent radii and 0.7 Å of both atoms' shortest: Al–Si 3.3 per nm² at 2.54–2.67 Å, Al–Ti 24.4 per nm² at 2.57–3.20 Å, Sc–Ti 7.2 per nm² at 2.61–3.37 Å, Sc–Si 1.3 per nm² at 2.81–2.85 Å", "structure": {"cell_A": [[-10.207, 0.0, 0.0], [-5.104, -14.88, 0.0], [0.0, 0.0, 35.84]], "symbols": "Ti Ti Si Si Ti Ti Ti Ti Si Si Si Si Ti Ti Ti Ti Ti Ti Si Si Ti Ti Ti Ti Si Si Si Si Ti Ti Ti Ti Ti Ti Si Si Ti Ti Ti Ti Si Si Si Si Ti Ti Ti Ti Ti Ti Si Si Ti Ti Ti Ti Si Si Si Si Ti Ti Ti Ti Ti Ti Si Si Ti Ti Ti Ti Si Si Si Si Ti Ti Ti Ti Ti Ti Si Si Ti Ti Ti Ti Si Si Si Si Ti Ti Ti Ti Ti Ti Si Si Ti Ti Ti Ti Si Si Si Si Ti Ti Ti Ti Ti Ti Si Si Ti Ti Ti Ti Si Si Si Si Ti Ti Ti Ti Sc Al Al Al Sc Al Al Al Sc Al Al Al Sc Al Al Al Sc Al Al Al Sc Al Al Al Sc Al Al Al Sc Al Al Al Sc Al Al Al Sc Al Al Al Sc Al Al Al Sc Al Al Al Sc Al Al Al Sc Al Al Al Sc Al Al Al Sc Al Al Al Sc Al Al Al Sc Al Al Al Sc Al Al Al Sc Al Al Al Sc Al Al Al Sc Al Al Al Sc Al Al Al Sc Al Al Al Sc Al Al Al", "substrate_atoms": 128, "positions_from_the_learned_potential_A": [[-6.39, -5.52, 6.67], [-8.93, -1.91, 6.67], [-6.37, -2.91, 6.57], [-8.94, -4.52, 6.57], [-6.38, -0.94, 8.15], [-8.93, -6.5, 8.15], [-10.21, -3.72, 8.72], [-7.65, -3.72, 8.71], [-8.93, -1.45, 9.1], [-6.38, -5.99, 9.1], [-6.38, -2.26, 10.48], [-8.93, -5.19, 10.48], [-5.1, -14.88, 10.87], [-12.76, -14.88, 10.87], [-8.93, -2.79, 11.39], [-6.38, -4.65, 11.39], [-6.38, -1.87, 12.99], [-8.93, -5.57, 12.99], [-6.37, -6.63, 12.99], [-8.93, -0.81, 12.99], [-6.38, -4.66, 14.61], [-8.94, -2.81, 14.57], [-10.22, -7.44, 15.1], [-7.65, -7.42, 15.12], [-8.95, -5.17, 15.48], [-6.38, -2.28, 15.49], [-6.38, -5.98, 17.0], [-8.95, -1.48, 16.86], [-10.21, -3.77, 17.41], [-7.68, -3.74, 17.26], [-8.91, -6.56, 17.64], [-6.42, -1.0, 17.74], [-11.49, -5.52, 6.67], [-3.82, -1.91, 6.67], [-1.27, -2.91, 6.57], [-3.84, -4.52, 6.57], [-1.27, -0.94, 8.15], [-3.83, -6.5, 8.15], [-5.1, -3.72, 8.72], [-2.55, -3.72, 8.71], [-3.83, -1.45, 9.1], [-11.48, -5.99, 9.1], [-1.28, -2.26, 10.48], [-3.83, -5.19, 10.48], [-10.21, -14.88, 10.87], [-7.65, -14.88, 10.87], [-3.83, -2.79, 11.39], [-11.48, -4.65, 11.39], [-1.28, -1.89, 13.0], [-3.82, -5.56, 13.01], [-11.48, -6.63, 12.98], [-3.83, -0.81, 13.0], [-11.48, -4.69, 14.62], [-3.83, -2.82, 14.58], [-5.11, -7.42, 15.14], [-12.75, -7.45, 15.1], [-3.79, -5.18, 15.54], [-1.28, -2.33, 15.51], [-11.51, -6.04, 16.96], [-3.84, -1.47, 16.85], [-5.08, -3.73, 17.26], [-2.54, -3.75, 17.46], [-3.92, -6.56, 17.76], [-1.3, -0.91, 17.62], [-6.39, -12.96, 6.67], [-8.93, -9.35, 6.67], [-6.37, -10.35, 6.57], [-8.94, -11.96, 6.57], [-6.38, -8.38, 8.15], [-8.93, -13.94, 8.15], [-10.21, -11.16, 8.72], [-7.65, -11.16, 8.71], [-8.93, -8.89, 9.1], [-6.38, -13.43, 9.1], [-6.38, -9.7, 10.48], [-8.93, -12.63, 10.48], [-10.21, -7.44, 10.87], [-7.65, -7.44, 10.87], [-8.93, -10.23, 11.39], [-6.38, -12.09, 11.39], [-6.38, -9.29, 12.97], [-8.93, -13.03, 12.99], [-6.38, -14.09, 12.98], [-8.93, -8.24, 12.98], [-6.37, -12.07, 14.51], [-8.93, -10.26, 14.5], [-10.21, -14.87, 15.14], [-2.55, -0.02, 15.13], [-8.9, -12.59, 15.49], [-6.38, -9.73, 15.44], [-6.37, -13.35, 16.79], [-8.93, -8.94, 16.76], [-10.2, -11.16, 17.33], [-7.63, -11.12, 17.34], [-8.87, -13.86, 17.71], [-6.39, -8.44, 17.61], [-11.49, -12.96, 6.67], [-3.82, -9.35, 6.67], [-11.47, -10.35, 6.57], [-14.05, -11.96, 6.57], [-11.48, -8.38, 8.15], [-14.04, -13.94, 8.15], [-5.1, -11.16, 8.72], [-12.76, -11.16, 8.71], [-3.83, -8.89, 9.1], [-11.48, -13.43, 9.1], [-11.48, -9.7, 10.48], [-14.03, -12.63, 10.48], [-5.1, -7.44, 10.87], [-12.76, -7.44, 10.87], [-3.83, -10.23, 11.39], [-11.48, -12.09, 11.39], [-11.49, -9.3, 12.97], [-14.03, -13.02, 13.0], [-11.48, -14.08, 12.99], [-3.83, -8.24, 12.98], [-11.48, -12.12, 14.6], [-3.82, -10.25, 14.52], [-0.01, -0.02, 15.13], [-12.76, -14.88, 15.15], [-14.04, -12.59, 15.5], [-11.48, -9.75, 15.45], [-11.49, -13.42, 16.97], [-3.81, -8.92, 16.78], [-5.1, -11.12, 17.34], [-12.73, -11.13, 17.37], [-14.1, -13.86, 17.7], [-11.46, -8.46, 17.62], [-9.69, -9.9, 29.21], [-7.16, -14.33, 29.27], [-9.66, -12.87, 29.27], [-7.16, -11.43, 29.27], [-6.3, -9.9, 26.86], [-8.85, -11.4, 26.91], [-6.32, -12.88, 26.91], [-8.85, -8.4, 26.91], [-8.0, -12.88, 24.55], [-10.56, -8.42, 24.55], [-8.01, -9.91, 24.56], [-10.55, -11.39, 24.55], [-9.7, -9.91, 22.17], [-7.16, -14.34, 22.34], [-9.75, -12.88, 22.24], [-7.2, -11.43, 22.22], [-6.34, -10.02, 19.98], [-8.84, -11.66, 19.78], [-6.35, -12.96, 19.3], [-8.98, -8.83, 19.29], [-4.59, -12.88, 29.21], [-7.16, -2.42, 29.27], [-9.66, -0.97, 29.27], [-12.27, -14.41, 29.27], [-11.41, -12.88, 26.86], [-13.95, -14.38, 26.91], [-6.32, -0.97, 26.91], [-13.95, -11.38, 26.91], [-8.0, -0.98, 24.55], [-5.45, -11.39, 24.55], [-13.11, -12.88, 24.56], [-5.45, -14.37, 24.55], [-4.65, -12.88, 22.25], [-7.14, -2.52, 22.3], [-9.66, -0.97, 22.32], [-12.21, -14.31, 22.31], [-11.4, -13.09, 19.74], [-13.87, -14.54, 20.19], [-6.32, -1.03, 20.29], [-14.0, -11.69, 19.76], [-9.69, -3.95, 29.21], [-7.16, -8.37, 29.27], [-9.66, -6.92, 29.27], [-7.16, -5.48, 29.27], [-6.3, -3.95, 26.86], [-8.85, -5.45, 26.91], [-6.32, -6.93, 26.91], [-8.85, -2.45, 26.91], [-8.0, -6.93, 24.55], [-10.56, -2.46, 24.55], [-8.01, -3.95, 24.56], [-10.55, -5.44, 24.55], [-9.72, -3.9, 22.26], [-7.17, -8.42, 22.19], [-9.72, -6.9, 22.13], [-7.19, -5.44, 22.16], [-6.31, -3.86, 19.92], [-8.95, -5.0, 19.76], [-6.76, -6.86, 19.7], [-8.79, -2.2, 19.39], [-4.59, -0.97, 29.21], [-2.06, -5.4, 29.27], [-4.56, -3.95, 29.27], [-2.06, -2.5, 29.27], [-1.2, -0.98, 26.86], [-3.74, -2.48, 26.91], [-11.42, -3.95, 26.91], [-8.85, -14.35, 26.91], [-2.9, -3.95, 24.55], [-10.56, -14.37, 24.55], [-2.91, -0.98, 24.56], [-5.45, -2.46, 24.55], [-4.55, -1.03, 22.35], [-2.06, -5.4, 22.19], [-4.61, -3.98, 22.23], [-2.06, -2.5, 22.27], [-1.17, -0.89, 20.21], [-3.87, -2.07, 19.37], [-11.45, -3.66, 19.91], [-8.79, -14.41, 20.22], [-4.59, -6.92, 29.21], [-12.27, -11.35, 29.27], [-4.56, -9.9, 29.27], [-12.27, -8.45, 29.27], [-11.41, -6.93, 26.86], [-3.74, -8.43, 26.91], [-11.42, -9.9, 26.91], [-3.74, -5.42, 26.91], [-13.11, -9.9, 24.55], [-5.45, -5.44, 24.55], [-2.91, -6.93, 24.56], [-5.45, -8.41, 24.55], [-4.61, -6.94, 21.91], [-12.26, -11.42, 22.13], [-4.54, -9.92, 22.14], [-12.24, -8.41, 22.1], [-11.48, -6.6, 19.74], [-3.66, -8.9, 19.31], [-11.43, -10.16, 19.75], [-3.67, -4.88, 19.82]], "relaxed_positions_A": [[-6.39, -5.52, 6.67], [-8.93, -1.91, 6.67], [-6.37, -2.91, 6.57], [-8.94, -4.52, 6.57], [-6.38, -0.94, 8.15], [-8.93, -6.5, 8.15], [-10.21, -3.72, 8.72], [-7.65, -3.72, 8.71], [-8.93, -1.45, 9.1], [-6.38, -5.99, 9.1], [-6.38, -2.26, 10.48], [-8.93, -5.19, 10.48], [-5.1, -14.88, 10.87], [-12.76, -14.88, 10.87], [-8.93, -2.79, 11.39], [-6.38, -4.65, 11.39], [-6.38, -1.88, 13.01], [-8.93, -5.56, 13.01], [-6.37, -6.63, 13.01], [-8.94, -0.8, 13.01], [-6.37, -4.68, 14.65], [-8.93, -2.79, 14.61], [-10.21, -7.44, 15.13], [-7.65, -7.43, 15.15], [-8.96, -5.15, 15.52], [-6.39, -2.3, 15.51], [-6.38, -5.99, 17.06], [-8.98, -1.48, 16.92], [-10.22, -3.77, 17.46], [-7.66, -3.71, 17.34], [-8.92, -6.55, 17.68], [-6.44, -1.01, 17.74], [-11.49, -5.52, 6.67], [-3.82, -1.91, 6.67], [-1.27, -2.91, 6.57], [-3.84, -4.52, 6.57], [-1.27, -0.94, 8.15], [-3.83, -6.5, 8.15], [-5.1, -3.72, 8.72], [-2.55, -3.72, 8.71], [-3.83, -1.45, 9.1], [-11.48, -5.99, 9.1], [-1.28, -2.26, 10.48], [-3.83, -5.19, 10.48], [-10.21, -14.88, 10.87], [-7.65, -14.88, 10.87], [-3.83, -2.79, 11.39], [-11.48, -4.65, 11.39], [-1.28, -1.9, 13.03], [-3.83, -5.55, 13.02], [-11.48, -6.63, 12.99], [-3.83, -0.81, 13.01], [-11.48, -4.69, 14.64], [-3.83, -2.8, 14.63], [-5.11, -7.42, 15.17], [-12.75, -7.44, 15.13], [-3.77, -5.17, 15.57], [-1.27, -2.34, 15.56], [-11.53, -6.02, 16.99], [-3.85, -1.45, 16.93], [-5.08, -3.7, 17.32], [-2.55, -3.74, 17.53], [-3.89, -6.55, 17.78], [-1.32, -0.9, 17.65], [-6.39, -12.96, 6.67], [-8.93, -9.35, 6.67], [-6.37, -10.35, 6.57], [-8.94, -11.96, 6.57], [-6.38, -8.38, 8.15], [-8.93, -13.94, 8.15], [-10.21, -11.16, 8.72], [-7.65, -11.16, 8.71], [-8.93, -8.89, 9.1], [-6.38, -13.43, 9.1], [-6.38, -9.7, 10.48], [-8.93, -12.63, 10.48], [-10.21, -7.44, 10.87], [-7.65, -7.44, 10.87], [-8.93, -10.23, 11.39], [-6.38, -12.09, 11.39], [-6.38, -9.29, 12.98], [-8.94, -13.03, 13.0], [-6.38, -14.1, 13.0], [-8.93, -8.23, 12.99], [-6.37, -12.07, 14.52], [-8.94, -10.24, 14.54], [-10.22, -14.87, 15.17], [-2.56, -0.02, 15.17], [-8.9, -12.58, 15.51], [-6.37, -9.74, 15.46], [-6.39, -13.34, 16.82], [-8.97, -8.94, 16.81], [-10.21, -11.17, 17.34], [-7.63, -11.11, 17.36], [-8.89, -13.84, 17.72], [-6.38, -8.47, 17.63], [-11.49, -12.96, 6.67], [-3.82, -9.35, 6.67], [-11.47, -10.35, 6.57], [-14.05, -11.96, 6.57], [-11.48, -8.38, 8.15], [-14.04, -13.94, 8.15], [-5.1, -11.16, 8.72], [-12.76, -11.16, 8.71], [-3.83, -8.89, 9.1], [-11.48, -13.43, 9.1], [-11.48, -9.7, 10.48], [-14.03, -12.63, 10.48], [-5.1, -7.44, 10.87], [-12.76, -7.44, 10.87], [-3.83, -10.23, 11.39], [-11.48, -12.09, 11.39], [-11.48, -9.31, 12.99], [-14.03, -13.02, 13.01], [-11.49, -14.09, 13.01], [-3.83, -8.23, 13.0], [-11.48, -12.12, 14.63], [-3.82, -10.24, 14.55], [-0.01, -0.01, 15.17], [-12.77, -14.89, 15.18], [-14.04, -12.58, 15.53], [-11.49, -9.74, 15.48], [-11.52, -13.43, 17.0], [-3.78, -8.92, 16.82], [-5.1, -11.12, 17.37], [-12.75, -11.13, 17.4], [-14.14, -13.87, 17.74], [-11.47, -8.45, 17.67], [-9.67, -9.9, 29.28], [-7.14, -14.33, 29.34], [-9.64, -12.88, 29.35], [-7.14, -11.43, 29.34], [-6.28, -9.91, 26.93], [-8.83, -11.41, 26.98], [-6.3, -12.88, 26.98], [-8.83, -8.4, 26.98], [-7.98, -12.88, 24.63], [-10.53, -8.42, 24.63], [-7.99, -9.91, 24.63], [-10.53, -11.39, 24.63], [-9.67, -9.92, 22.18], [-7.15, -14.35, 22.42], [-9.73, -12.88, 22.32], [-7.18, -11.44, 22.3], [-6.34, -10.01, 20.04], [-8.85, -11.65, 19.79], [-6.35, -12.97, 19.36], [-9.01, -8.79, 19.35], [-4.57, -12.88, 29.28], [-7.14, -2.42, 29.34], [-9.64, -0.97, 29.35], [-12.25, -14.41, 29.34], [-11.39, -12.88, 26.93], [-13.93, -14.38, 26.98], [-6.3, -0.98, 26.98], [-13.93, -11.38, 26.98], [-7.98, -0.98, 24.63], [-5.43, -11.39, 24.63], [-13.09, -12.88, 24.63], [-5.43, -14.37, 24.63], [-4.64, -12.89, 22.28], [-7.12, -2.5, 22.37], [-9.65, -0.97, 22.4], [-12.19, -14.33, 22.39], [-11.4, -13.09, 19.79], [-13.82, -14.57, 20.23], [-6.26, -1.0, 20.31], [-13.99, -11.66, 19.81], [-9.67, -3.95, 29.28], [-7.14, -8.38, 29.34], [-9.64, -6.92, 29.35], [-7.14, -5.48, 29.34], [-6.28, -3.95, 26.93], [-8.83, -5.45, 26.98], [-6.3, -6.93, 26.98], [-8.83, -2.45, 26.98], [-7.98, -6.93, 24.63], [-10.53, -2.47, 24.63], [-7.99, -3.96, 24.63], [-10.53, -5.44, 24.63], [-9.69, -3.9, 22.3], [-7.16, -8.41, 22.25], [-9.7, -6.9, 22.21], [-7.17, -5.43, 22.22], [-6.29, -3.84, 19.97], [-8.93, -5.03, 19.82], [-6.7, -6.82, 19.71], [-8.81, -2.24, 19.48], [-4.57, -0.97, 29.28], [-2.04, -5.4, 29.34], [-4.54, -3.95, 29.35], [-2.04, -2.5, 29.34], [-1.18, -0.98, 26.93], [-3.72, -2.48, 26.98], [-11.4, -3.95, 26.98], [-8.83, -14.35, 26.98], [-2.88, -3.95, 24.63], [-10.53, -14.37, 24.63], [-2.89, -0.98, 24.63], [-5.43, -2.46, 24.63], [-4.52, -1.03, 22.41], [-2.05, -5.41, 22.27], [-4.6, -3.97, 22.3], [-2.03, -2.48, 22.34], [-1.15, -0.87, 20.25], [-3.81, -2.13, 19.51], [-11.44, -3.66, 19.98], [-8.8, -14.41, 20.25], [-4.57, -6.93, 29.28], [-12.25, -11.35, 29.34], [-4.54, -9.9, 29.35], [-12.25, -8.46, 29.34], [-11.39, -6.93, 26.93], [-3.72, -8.43, 26.98], [-11.4, -9.9, 26.98], [-3.72, -5.43, 26.98], [-13.09, -9.91, 24.63], [-5.43, -5.44, 24.63], [-2.89, -6.93, 24.63], [-5.43, -8.42, 24.63], [-4.6, -6.96, 21.94], [-12.25, -11.42, 22.2], [-4.51, -9.93, 22.21], [-12.21, -8.41, 22.17], [-11.45, -6.57, 19.78], [-3.63, -8.85, 19.37], [-11.43, -10.19, 19.77], [-3.66, -4.92, 19.89]], "largest_force_eV_per_A": 0.022}, "run_times": ["structure search with the learned potential PET-MAD and D3 (228 atoms): 449 s on 16 vCPUs (AMD EPYC).", "r²SCAN+rVV10 relaxation of a slab in our DFT code, 7 runs (100 to 228 atoms): 49 to 1,073 s each on 16 vCPUs (Intel Xeon).", "r²SCAN+rVV10 single point of a slab in our DFT code, 7 runs (100 to 228 atoms): 53 to 783 s each on 16 vCPUs (Intel Xeon)."]}